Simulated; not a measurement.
{"formula": "SrCu2O4", "space_group": "I4_1/a", "property": "effective masses", "method": {"name": "r²SCAN without spin–orbit coupling or phonons, as the bare bands' conductivity masses, averaged over each edge's carriers at 300 K", "program": "The DFT code and BoltzTraP2 26.3.1"}, "notes": ["A carrier's mass is the harmonic mean over directions.", "The distance to the next band is the least at one k-point, among the states within 0.1 eV of the edge.", "Coordinates of k are in the reciprocal axes of the conventional cell.", "The remaining notes are on the crystal's structure and ground state.", "In our tests on oxides and fluorides of Cu or Ag that is beyond divalent, the gap in r²SCAN was typically 45 to 65% narrower than HSE06's, which may itself be too wide."], "caution": "Some of these results are doubtful; see the notes after them.", "values": {"electron_mass_mₑ": 5.3, "electron_masses_by_direction_mₑ": {"in the ab plane": 4.8, "along c": 6.6}, "electron_density_of_states_mass_mₑ": 5.9, "effective_density_of_conduction_states_at_300_K_per_cm3": 3.6e+20, "conduction_bottom_at": "Γ", "distance_to_the_next_conduction_band_eV": 0.35, "hole_mass_mₑ": 10, "hole_masses_by_direction_mₑ": {"in the ab plane": 10, "along c": 9.8}, "hole_density_of_states_mass_mₑ": 25, "effective_density_of_valence_states_at_300_K_per_cm3": 3.1e+21, "valence_top_at": "near k = (0.08, 0.47, 0.27)", "distance_to_the_next_valence_band_eV": 0.0}, "structure": {"origin_choice": 2, "cell": {"a": 5.954, "c": 9.463}, "sites": [["Sr", "4a", 0, 0.25, 0.125], ["Cu", "8d", 0, 0, 0.5], ["O", "16f", 0.1425, 0.0103, 0.3282]], "relaxed_in": "r²SCAN", "starting_structure": "a calculated one, made by putting other elements into a structure from the Materials Project or the Crystallography Open Database and relaxing it with the learned potential PET-OMat"}, "ground_state": {"method": "r²SCAN", "program": "dft", "energy_above_hull_meV_per_atom": 0, "magnetic_order": "none"}, "notes_on_the_results": {"notes": ["The valence band comes within 0.02 eV of its top at Γ too.", "The gap of these bands, 1.02 eV, is well under HSE06's with spin–orbit coupling, 2.31, but HSE06 can overstate the gaps of such compounds, so either may be the nearer."], "on_the_method": {"known_error": "We have no test on bands as narrow as its electrons' and holes', whose masses depend strongly on the functional, and whose real carriers often hop as small polarons."}}, "run_times": {"this_property": ["r²SCAN single point with band energies, 2 runs (14 atoms, 4×4×4 k-mesh): 4 s (bands at 2 k-points) and 13 s (bands at 48 k-points) on 4 vCPUs (AMD EPYC).", "r²SCAN single point with band energies, 4 runs (14 atoms, 4×4×4 k-mesh): from 8 s (bands at 292 k-points) to 14 s (bands at 320 k-points) on 16 vCPUs (AMD EPYC), summing to 40 s.", "BoltzTraP2, band interpolation and Boltzmann transport (14 atoms, 6 bands, 557 irreducible k-points): 7 s on 4 vCPUs (AMD EPYC).", "Together these used 12 vCPU-minutes."]}}